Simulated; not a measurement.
{"formula": "MnCo2CuN", "space_group": "P4/mmm", "property": "magnetocrystalline anisotropy and orbital moments", "method": {"name": "r²SCAN with spin–orbit coupling, in the projected form, by second variation, summed by tetrahedra, without the spins' canting", "program": "dft", "known_error": "On 20 ferromagnetic metals in our tests, given their measured structures and orders, it had the measured easy direction for 16 and the anisotropy constant within a factor of two for 10, but another order can reverse its sign. r²SCAN has no unique form for spins that can tilt. On 60 random magnets with small cells, in the DFT code but with smearing, older PAW data and coarser k-meshes, the spin–orbit part in its multicollinear form, which we trust less, differed from the projected form's by a median of 21%, and had the other sign for 6."}, "notes": ["The anisotropy is for 0 K, and includes the dipolar energy. We haven't tested the orbital moments against measurements.", "The remaining notes are on the crystal's structure and ground state.", "r²SCAN can give a metal moments that are too large, or that the real one lacks, and can choose the wrong order.", "r²SCAN puts the magnetic metals Cr, Fe and Co too low in energy beside many of their compounds, so this crystal's energy above the hull may be too high."], "values": {"anisotropy_constant_MJ_per_m3": -2.02, "anisotropy_energy_meV_per_magnetic_atom": -0.23, "easy_plane_at_right_angles_to": "c", "direction_is_clear_of_the_k_point_error": true, "field_that_turns_it_out_of_the_plane_T": 3.5, "spin_magnetisation_T": 1.44, "orbital_moments_μB": {"spins along c": {"Mn": 0.011, "Co": 0.04, "Cu": 0.009, "N": 0.004}, "spins along a": {"Mn": 0.012, "Co": 0.074, "Cu": 0.009, "N": 0.003}}}, "structure": {"cell": {"a": 3.728, "c": 3.893}, "sites": [["Mn", "1a", 0, 0, 0], ["Co", "2e", 0, 0.5, 0.5], ["Cu", "1c", 0.5, 0.5, 0], ["N", "1b", 0, 0, 0.5]], "relaxed_in": "r²SCAN", "starting_structure": "a calculated one from the Alexandria database"}, "ground_state": {"method": "r²SCAN", "program": "dft", "energy_above_hull_meV_per_atom": 136, "magnetic_order": "ferromagnetic"}, "notes_on_the_results": {"notes": ["Spin–orbit coupling is added to the collinear state by second variation. In r²SCAN the spin moments within atomic spheres are Mn 3.09, Co 1.53, Cu 0.08, N 0.04 μB. The magnetic atoms are taken to be those of Mn and Co.", "The spins lie in the plane at right angles to c. Along c they cost 0.228 meV per magnetic atom more, so K = −2.02 MJ/m³, to within about 0.05 from the k-points and how they are summed.", "In meV per magnetic atom, the energy along a less that along c is made of −0.245 from spin–orbit coupling in second variation with smearing, +0.000 from removing the smearing and +0.017 from the dipolar fields between the atoms (without a sample's shape). Half the change in each element's spin–orbit energy is Mn −0.130, Co −0.143, Cu +0.026, N +0.000. That splits what two elements cause together equally between them, and would add up to the first part if second order were exact.", "Orbital moments are means over a site's atoms, projected on orthogonalised (Löwdin) atomic orbitals, in second variation, and positive where parallel to the atom's spin.", "As a magnet it has no easy axis, and so no magnetic hardness.", "The dipolar part is summed over the spin density of the run without spin–orbit coupling. It leaves out each atom's field on itself, taking an atom to be all the points that lie nearest to it. With touching spheres as the atoms, it would be +0.010 meV per magnetic atom, in place of +0.017.", "In its projected form, r²SCAN sees the spin density only along the direction that is being tested, so a tilt of the spins away from that direction has no exchange field. Symmetry lets the spins cant when they lie along some of these directions. The projected form leaves out the energy of that canting, which can exceed the whole anisotropy, and reverse its sign.", "The finest k-mesh has 5,488 points. The directions' energies are summed on it by tetrahedra, which have no smearing but converge more slowly with the k-mesh. The density, the spin and orbital moments and the elements' shares have a Gaussian smearing of 0.1 eV. The PAW data and the cutoff, of 561 eV, are the defaults of the DFT code."]}, "run_times": {"this_property": ["r²SCAN single point (5 atoms, 686 k-points, spin-polarised): 16 s on 4 vCPUs (Intel Xeon).", "NumPy and SciPy, dipolar sum over the spin density: 2 s on 4 vCPUs (Intel Xeon).", "r²SCAN single point with force-theorem magnetic anisotropy, continued from the converged state (5 atoms, 686 k-points, 5,488-point k-mesh for the non-self-consistent bands, spin-polarised): 1.7 min on 4 vCPUs (Intel Xeon).", "Together these used 7.9 vCPU-minutes."]}}